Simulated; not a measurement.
{"formula": "MnFeO4", "space_group": "P2/c", "property": "plasma frequency and Fermi velocity", "method": {"name": "r²SCAN+U (U = 1.7 eV on Mn and 2.5 eV on Fe)", "program": "The DFT code and BoltzTraP2 26.3.1", "known_error": "In our tests on 28 metals, its plasma frequencies missed the measured ones by 13% in the median and were mostly too high, most of all in the magnets Fe and FeSn, at 1.7 and 2.6 times the measured."}, "notes": ["BoltzTraP2 interpolated the bands from 1274 irreducible k-points. The sums over the Fermi surface are at 300 K, without spin–orbit coupling. The plasma frequency is Drude's, unscreened. All electrons are taken to have one mean free path λ, which isn't calculated. Correlations that make electrons heavier are left out.", "These figures depend on the U, and this method can leave a real Mott insulator metallic.", "These are the figures of the magnetic order that is given, and can change much with that order.", "The remaining notes are on the crystal's structure and ground state.", "r²SCAN+U can choose the wrong magnetic order, or give one to a crystal that really has none."], "caution": "Some of these results are doubtful; see the notes after them.", "structure": {"cell": {"a": 4.4, "b": 5.386, "c": 4.824, "beta": 91.2}, "sites": [["Mn", "2e", 0, 0.1471, 0.25], ["Fe", "2f", 0.5, 0.6581, 0.25], ["O", "4g", 0.2288, 0.1101, 0.9255], ["O", "4g", 0.2664, 0.382, 0.4199]], "relaxed_in": "r²SCAN+U (U = 1.7 eV on Mn and 2.5 eV on Fe)", "starting_structure": "a calculated one from the Alexandria database"}, "values": {"plasma_frequency_eV": 1.31, "rms_fermi_velocity_1e5_m_per_s": 1.7, "resistivity_times_mean_free_path_1e-16_ohm_m2": 53.2, "lowest_plasma_frequency_eV": 0.92, "highest_plasma_frequency_eV": 1.73, "resistivity_times_mean_free_path_along_best_axis_1e-16_ohm_m2": 33.0, "resistivity_times_mean_free_path_along_worst_axis_1e-16_ohm_m2": 87.6, "spin_polarisation_of_current_percent": 100}, "ground_state": {"method": "r²SCAN+U", "program": "dft", "energy_above_hull_meV_per_atom": 125, "magnetic_order": "ferromagnetic"}, "notes_on_the_results": {"notes": ["The plasma frequency is 1.73 eV at 15° from [10−1], 1.14 along b and 0.92 at 20° from [101], with a root mean square of 1.31.", "The resistivity times λ is 33.0 × 10⁻¹⁶ Ω m² at 16° from [10−1], 68.2 along b and 87.6 at 21° from [101], with a harmonic mean of 53.2.", "The mean plasma frequency is 1.31 eV for the majority spin and 0.00 eV for the minority spin, which add in squares. In these sums the two spins have 0.22 and 0.00 states per eV and atom. With one relaxation time, the current's spin polarisation is 100%, in favour of the majority spin.", "In this method it has few carriers, whose number rests on a slight overlap of the bands, so these figures are only rough.", "The remaining notes are on the crystal's structure and ground state.", "The crystal comes out as a metal with its U, which suits insulators: a U favours moments, and an order of charges or orbitals that would open a gap can be missed."]}, "run_times": {"this_property": ["r²SCAN+U single point with band energies, 7 runs (12 atoms, 770 k-points, spin-polarised): from 22 s to 31 s (both of those: bands at 320 k-points) on 16 vCPUs (AMD EPYC), summing to 3.3 min.", "BoltzTraP2, band interpolation and Boltzmann transport, 3 runs (12 atoms, 8 bands): from 3 s (196 irreducible k-points) to 8 s (1,274 irreducible k-points) on 4 vCPUs (AMD EPYC), summing to 14 s.", "Together these used 53 vCPU-minutes."]}}